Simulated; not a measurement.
{"formula": "Co3Ga", "space_group": "Fm-3m", "property": "surface energy and work function", "of": {"face": "(1 0 0)", "terminations": ["2 Co, with CoGa at 1.42 Å beneath it as cut", "CoGa, with 2 Co at 1.42 Å beneath it as cut"]}, "method": {"name": "r²SCAN on a slab", "program": "dft", "known_error": "In our r²SCAN tests on four faces of Fe and Ni, work functions were 0.25 to 1.0 eV too low, and Fe's mean surface energy matched measurement; other magnets' are untested."}, "notes": ["The slab was started in the crystal's magnetic order, and no other was tried at the face.", "The surface stress is rough: in our test on one face of a metal, it went from 0.8 to 1.9 N/m with the mesh and the thickness.", "The moments are sizes, for each element's outermost atoms, however deep those lie. Each is within a sphere whose radius is about 0.4 of its atom's shortest bond, so a change in that bond at the face changes the value by that alone.", "The cut breaks 37.3 Co–Co (2.46 to 2.84 Å) and 37.3 Co–Ga (2.46 to 2.84 Å) bonds per nm², for the two new faces together.", "The slab's two sides differ, so its energy and stress are their means, and any pair of numbers is in the order of the terminations.", "The slab is bare and stoichiometric. A learned potential (PET-OMat) chose its cut and starting positions, from which r²SCAN relaxed it, with its middle held. A reconstruction may have been missed, and no other thickness was tried.", "The remaining notes are on the crystal's structure and ground state.", "r²SCAN puts the magnetic metals Cr, Fe and Co too low in energy beside many of their compounds, so one that has been made can seem unstable, most of all where that element is among its competing phases.", "r²SCAN can give a metal moments that are too large, or that the real one lacks, and can choose the wrong order."], "caution": "The crystal's structure or ground state is in some doubt; see the notes after the results.", "values": {"mean_surface_energy_J_per_m2": 2.33, "work_function_eV": [4.19, 4.16], "mean_tensile_surface_stress_averaged_over_directions_N_per_m": 1.8, "outer_atoms_move_out_from_slab_middle_A": [{"Co": -0.06}, {"Co": -0.15, "Ga": 0.01}], "moment_within_spheres_of_topmost_atoms_μB": [{"Co": 1.82}, {"Co": 2.1}], "their_moment_within_spheres_in_the_crystal_μB": [{"Co": 1.61}, {"Co": 2.12}]}, "structure": {"cell": {"a": 5.674}, "sites": [["Co", "4a", 0, 0, 0], ["Co", "8c", 0.25, 0.25, 0.25], ["Ga", "4b", 0.5, 0.5, 0.5]], "relaxed_in": "r²SCAN", "starting_structure": "a calculated one from the Alexandria database", "slab": {"atoms": 16, "thickness_A": 11.3, "surface_cell": {"a": 4.01, "b": 4.01, "gamma": 90.0}}}, "ground_state": {"method": "r²SCAN", "program": "dft", "energy_above_hull_meV_per_atom": 11, "magnetic_order": "ferromagnetic"}, "notes_on_the_results": {"notes": ["Another cut of this face gives 2.29 J/m².", "The remaining notes are on the crystal's structure and ground state.", "Learned potentials relaxed some other structures of this formula and put them higher, and DFT didn't calculate them, so one may still be lower."]}, "run_times": {"this_property": ["The learned potential PET-OMat, first guess at the structure, which DFT may not use (4 atoms): 13 s on 4 vCPUs (AMD EPYC).", "The learned potential PET-OMat, screening and relaxations of candidate slabs, 3 runs (at most 96 atoms): from 29 s (1 face) to 77 s (7 faces) on 16 vCPUs, summing to 2.3 min.", "r²SCAN relaxation in a fixed cell, 6 runs (spin-polarised, cell with vacuum): from 43 s (16 atoms, 81 k-points, 5 steps) to 3.6 min (32 atoms, 54 k-points, 5 steps) on 16 vCPUs (Intel Xeon), summing to 10 min.", "r²SCAN single point, 8 runs (spin-polarised): from 35 s (16 atoms, 196 k-points, cell with vacuum) to 4.0 min (32 atoms, 112 k-points, cell with vacuum) on 16 vCPUs (Intel Xeon), summing to 18 min.", "r²SCAN single point, 3 runs (4 atoms, spin-polarised): from 82 s (3,920 k-points) to 4.6 min (4,508 k-points) on 4 vCPUs (Intel Xeon), summing to 9.2 min.", "Together these used 8.8 vCPU-hours.", "These runs were for 6 cuts of its faces together."]}}